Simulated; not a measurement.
{"formula": "C15H21N2P", "space_group": "P-1", "property": "effective masses", "method": {"name": "r²SCAN+rVV10 without spin–orbit coupling or phonons, as the bare bands' conductivity masses, averaged over each edge's carriers at 300 K", "program": "The DFT code and BoltzTraP2 26.3.1"}, "notes": ["A carrier's mass is the harmonic mean over directions.", "The distance to the next band is the least at one k-point, among the states within 0.1 eV of the edge.", "A density-of-states mass gives the effective density of states at 300 K, and can lie under the conductivity mass where a band isn't parabolic.", "Values are capped at 50 mₑ. A heavier mass is only rough, and the interpolation's noise can make it far too light.", "Coordinates of k are in the reciprocal axes of the conventional cell.", "The remaining notes are on the crystal's structure and ground state.", "In a crystal of molecules, the gap in r²SCAN+rVV10 was typically 35 to 45% narrower than by G₀W₀ in our tests."], "values": {"electron_mass_mₑ": 5.7, "electron_masses_by_direction_mₑ": {"at 15° from the normal to the bc plane": 4.2, "at 24° from [1−1−1]": 5.2, "at 9° from [01−1]": 9.7}, "electron_density_of_states_mass_mₑ": 6.2, "effective_density_of_conduction_states_at_300_K_per_cm3": 3.9e+20, "conduction_bottom_at": "near k = (0.13, 0.2, 0.1)", "distance_to_the_next_conduction_band_eV": 0.02, "hole_mass_mₑ": 31, "hole_masses_by_direction_mₑ": {"at 13° from [10−1]": 23, "at 24° from [101]": 25, "at 12° from the normal to the ac plane": "over 50"}, "hole_density_of_states_mass_mₑ": 13, "effective_density_of_valence_states_at_300_K_per_cm3": 1.2e+21, "valence_top_at": "zone-boundary point k = (0, 0, 0.5)", "distance_to_the_next_valence_band_eV": 0.01}, "structure": {"cell": {"a": 8.116, "b": 8.581, "c": 11.619, "alpha": 109.27, "beta": 93.78, "gamma": 107.49}, "sites": [["C", "2i", -0.0174, 0.201, 0.1869], ["C", "2i", 0.0025, 0.3154, 0.3084], ["C", "2i", 0.0323, 0.8974, 0.3259], ["C", "2i", 0.1077, 0.2363, 0.1147], ["C", "2i", 0.1184, 0.443, 0.8665], ["C", "2i", 0.1493, 0.4684, 0.3556], ["C", "2i", 0.2433, 0.3734, 0.6356], ["C", "2i", 0.2582, 0.3888, 0.1624], ["C", "2i", 0.2746, 0.5064, 0.2839], ["C", "2i", 0.3731, 0.0072, 0.6446], ["C", "2i", 0.3901, 0.1049, 0.7715], ["C", "2i", 0.453, 0.881, 0.6056], ["C", "2i", 0.4279, 0.0556, 0.1835], ["C", "2i", 0.4942, 0.0712, 0.8562], ["C", "2i", 0.4481, 0.1531, 0.3095], ["H", "2i", 0.0108, 1.0064, 0.3965], ["H", "2i", 0.0176, 0.4784, 0.825], ["H", "2i", 0.0967, 0.7147, 0.6366], ["H", "2i", 0.07, 0.3905, 0.9362], ["H", "2i", 0.0925, 0.9455, 0.2575], ["H", "2i", 0.1329, 0.9168, 0.8517], ["H", "2i", 0.1219, 0.8498, 0.3678], ["H", "2i", 0.0915, 0.1464, 0.0201], ["H", "2i", 0.1367, 0.4057, 0.5979], ["H", "2i", 0.1672, 0.5607, 0.4496], ["H", "2i", 0.2356, 0.5594, 0.9104], ["H", "2i", 0.2795, 0.2823, 0.5598], ["H", "2i", 0.2968, 0.0301, 0.5755], ["H", "2i", 0.3562, 0.4941, 0.68], ["H", "2i", 0.3568, 0.3477, 0.0009], ["H", "2i", 0.3872, 0.6271, 0.3202], ["H", "2i", 0.3502, 0.0793, 0.1158], ["H", "2i", 0.3857, 0.2515, 0.3398], ["H", "2i", 0.4378, 0.8098, 0.5069], ["H", "2i", 0.4771, 0.5413, 0.1221], ["H", "2i", 0.5101, 0.1456, 0.9545], ["P", "2i", 0.1727, 0.2795, 0.7498], ["N", "2i", 0.3142, 0.2309, 0.8196], ["N", "2i", 0.3866, 0.4183, 0.0942]], "relaxed_in": "r²SCAN+rVV10", "starting_structure": "a measured one from the Crystallography Open Database"}, "ground_state": {"method": "r²SCAN+rVV10", "program": "dft", "energy_above_hull_meV_per_atom": 122, "magnetic_order": "none"}, "notes_on_the_results": {"notes": ["Holes, whose edge lies at the zone-boundary point k = (0, 0, 0.5): 22.6 mₑ at 13° from [10−1], 25.2 at 24° from [101] and 79 at 12° from the normal to the ac plane, with a harmonic mean of 31.0. Their density-of-states mass, with all bands and valleys, is 13.5 mₑ. At the edge's own wavevector, the next band lies 0.04 eV lower. Among the states within 0.1 eV of the edge, that vertical distance falls to about 0.01 eV.", "The remaining notes are on the crystal's structure and ground state.", "Its volume ends 8% smaller than in the measured structure from which it began. The calculation leaves out thermal and zero-point expansion."], "on_the_method": {"known_error": "We have no test on crystals of molecules or on bands as narrow as its electrons' and holes', whose masses depend strongly on the functional, and whose real carriers often hop as small polarons."}}, "run_times": {"this_property": ["r²SCAN+rVV10 single point with band energies, 6 runs (78 atoms, 18 k-points): from 12 s (bands at 46 k-points) to 2.7 min (bands at 320 k-points) on 16 vCPUs, summing to 4.8 min.", "BoltzTraP2, band interpolation and Boltzmann transport (78 atoms, 9 bands, 315 irreducible k-points): 4 s on 4 vCPUs (Intel Xeon).", "Together these used 77 vCPU-minutes."]}}